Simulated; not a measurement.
{"formula": "Ga2Te2Se", "space_group": "Cc", "property": "large polarons", "method": {"name": "r²SCAN+rVV10, by Fröhlich's model and Feynman's solution of it, from the band masses, the Born charges and the vibrations at Γ, with the response to a field in r²SCAN", "program": "dft", "known_error": "In our tests on six simple semiconductors and halides, the electrons' coupling lay within 20% of the value that follows from measurements in five (listed by Devreese, arXiv:cond-mat/0004497) and was half of it in CuCl (whose measured phonon we took from memory), and holes, edges of d or f bands and compounds of Pb, Bi or Po weren't tested."}, "notes": ["Spin–orbit coupling is left out. Where an edge is made of the levels of Te or Se, other than s levels, it can change that carrier's mass severalfold, and the other values change with the mass.", "Masses are in electron masses, at the polar phonons' energy from each band edge, and α is the Fröhlich coupling. The model leaves out short-range forces, which can trap a carrier whatever its α.", "Here k is in the reciprocal vectors of the cell that is given.", "The remaining notes are on the crystal's structure and ground state.", "Without spin–orbit coupling, a narrow gap in r²SCAN+rVV10 of a compound of Sb, Te, Hg or Tl can be too wide as well as too narrow."], "caution": "Some of these results are doubtful; see the notes after them.", "structure": {"cell": {"a": 12.319, "b": 7.003, "c": 7.669, "beta": 119.77}, "sites": [["Ga", "4a", 0, 0.078, 0], ["Ga", "4a", 0.1539, 0.4163, 0.4777], ["Te", "4a", 0.2122, 0.0864, 0.6356], ["Te", "4a", 0.3609, 0.3778, 0.1048], ["Se", "4a", 0.0268, 0.4186, 0.1053]], "relaxed_in": "r²SCAN+rVV10", "starting_structure": "a calculated one from the Open Quantum Materials Database"}, "values": {"electron_frohlich_coupling": 0.268, "electron_polaron_binding_meV": 5.8, "electron_polaron_mass_m_e": 0.14, "hole_frohlich_coupling": 0.493, "hole_polaron_binding_meV": 11, "hole_polaron_mass_m_e": 0.43, "mean_longitudinal_polar_phonon_meV": 21}, "ground_state": {"method": "r²SCAN+rVV10", "program": "dft", "energy_above_hull_meV_per_atom": 35, "magnetic_order": "none"}, "notes_on_the_results": {"notes": ["ε∞ is 9.47 and ε₀ is 13.0, and 1/ε∞ − 1/ε₀, as a mean over directions, is 0.0283. The longitudinal polar modes that screen most lie between 7 and 31 meV. One mean stands for them only roughly.", "Electrons, at Γ: the conductivity mass is 0.13, and α uses ⟨√m⟩² = 0.13. Summed over the polar modes, α is 0.27, and with a mean phonon of 21 meV the length √(ħ/2mω) is 36.5 Å. The polaron is bound by 5.8 meV, and its mass is 0.14. Another valley at a point near k = (0, 0.61, 0), 0.11 eV further from the gap, is left out.", "Holes, at Γ: the conductivity mass is 0.37, and α uses ⟨√m⟩² = 0.52. Summed over the polar modes, α is 0.49, and with a mean phonon of 22 meV the length √(ħ/2mω) is 18.0 Å. The polaron is bound by 11.2 meV, and its mass is 0.43. With the band's anisotropy, the coupling adds to the polaron's mass, to first order, as α = 0.87 would in a round band. By direction and band, the masses run from about 0.10 to 4.2 or more, so one mass stands for them only roughly.", "Each band within 0.12 eV of an edge is calculated out to 0.4 Å⁻¹ from it, and interpolated smoothly between the calculated directions. The conductivity mass is from the carriers' mean squared speed in those bands, by Boltzmann's weights. Their kT is set to two fifths of the phonons' energy, so that a parabolic band's current would be carried at that energy.", "For the coupling and the range of masses, a band is taken as a parabola in each direction, which understates α and the polaron's mass where it flattens further out. Where it doesn't reach the phonons' energy, the parabola is fitted where it comes nearest to that, and is rough. In the coupling, a split-off band counts by its Boltzmann factor at 300 K, or is left out if it's over 0.04 eV away and flat in some direction. A polaron's mass is the conductivity mass times the factor that Feynman's whole solution gives for the ellipsoid that best fits its band.", "With so narrow a calculated gap, ε∞ and a light band's mass can be far off, and the polarons' values with them.", "The remaining notes are on the crystal's structure and ground state.", "Another structure of this formula, one from OQMD in space group Cc too but with its atoms arranged differently, lies 20 meV per atom below the crystal."]}, "run_times": {"this_property": ["r²SCAN+rVV10 finite-difference Γ-point phonons with their ground state (10 atoms, 135 k-points): 5.9 min on 16 vCPUs (Intel Xeon).", "r²SCAN DFPT permittivity and Born charges with their ground state (10 atoms, 135 k-points, further k-points of its own for the field's response): 3.8 min on 16 vCPUs (Intel Xeon).", "r²SCAN+rVV10 single point with band energies, 2 runs (10 atoms, 100 k-points): 12 s (bands at 15 k-points) and 33 s (bands at 105 k-points) on 16 vCPUs (Intel Xeon).", "r²SCAN+rVV10 single point with band energies, 2 runs (10 atoms, 100 k-points, bands at 9 k-points): 38 to 39 s each on 4 vCPUs (Intel Xeon).", "r²SCAN+rVV10 single point with band energies (10 atoms, 100 k-points, bands at 169 k-points): 68 s on 4 vCPUs (Intel Xeon).", "Together these used 2.9 vCPU-hours."]}}